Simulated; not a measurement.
{"formula": "Tl3Er2SbS6", "space_group": "C2/m", "property": "orbital make-up of the electronic states", "method": {"name": "r²SCAN+rVV10, with Löwdin's projections of the states", "program": "our DFT code", "known_error": "In our tests on 61 crystals, our DFT code and VASP agreed within 0.05 eV on a centre and 1 point on a share nine times in ten, but another choice of orbitals often changes a share by 10 to 60% of itself, and typically moves a centre by 0.1 eV, or by 0.3 for an early metal's d and 0.7 for a metal's p."}, "notes": ["Our DFT code projects the states on free atoms' orbitals, made orthogonal by Löwdin's method, and our own script averages over energy, so counts and shares are approximate.", "A shell's centre is the mean energy of the middle 80% of its filled states, over all its element's atoms, and its marks are the means around their 10% and 90% points. Its count includes its share of the bonds, so a formally empty shell has one too.", "Energies are from the valence-band top, and states are counted down to −17 eV. A shell may have gaps between its marks, so its centre is a mean and needn't be a level. Weight in a distant band can pull a mark far out, and the centre too.", "The shares of the highest filled and the lowest empty state are means over any states that are degenerate with them. Those within 0.3 eV can differ, since a flatter band nearby can outweigh that state.", "The rest of the states lies in shells that aren't named, such as most elements' outer s, or in no orbital, as between the atoms. Most metals' empty p shells aren't projected on, so their neighbours' counts and shares take in part of that weight.", "The d shell of Er is wide enough to take in part of the neighbours' states, so its weight in the filled states can be too high.", "These states are calculated without spin–orbit coupling, which would split Sb 5p and Tl 6p.", "The remaining notes are on the crystal's structure and ground state.", "Er is calculated as trivalent, with its 4f electrons held in the core, so their moment and levels are left out. Its PAW file is pslibrary's, regenerated with an added f projector that was set by agreement with VASP.", "Without spin–orbit coupling, a narrow gap in r²SCAN+rVV10 of a compound of Sb, Te, Hg or Tl can be too wide as well as too narrow.", "With spin–orbit coupling a gap in r²SCAN+rVV10 is usually too narrow, so it needn't be nearer the real one than the gap without.", "The ground state's values with spin–orbit coupling are our DFT code's without it, plus the changes that VASP finds in r²SCAN, since our DFT code can't add it with our PAW files that hold 4f electrons in the core."], "caution": "The crystal's structure or ground state is in some doubt; see the notes after the results.", "values": {"filled_shells": {"Tl 6s": {"electrons_per_atom": 1.9, "centre_eV": -4.62, "lower_mark_eV": -6.3, "upper_mark_eV": -1.3}, "Tl 6p": {"electrons_per_atom": 0.9, "centre_eV": null, "lower_mark_eV": null, "upper_mark_eV": -1.8}, "Er 5d": {"electrons_per_atom": 1.8, "centre_eV": null, "lower_mark_eV": null, "upper_mark_eV": -1.2}, "Sb 5s": {"electrons_per_atom": 1.9, "centre_eV": -7.93, "lower_mark_eV": -13.3, "upper_mark_eV": -0.6}, "Sb 5p": {"electrons_per_atom": 2.2, "centre_eV": null, "lower_mark_eV": null, "upper_mark_eV": -2.8}, "S 3p": {"electrons_per_atom": 4.7, "centre_eV": -2.67, "lower_mark_eV": -4.9, "upper_mark_eV": -1.2}}, "shares_within_0.3_eV_of_the_valence_band_top_percent": {"S 3p": 71, "Tl 6s": 18, "Er 5d": 4, "Sb 5s": 4, "Tl 6p": 1, "the rest": 2}, "shares_within_0.3_eV_of_the_conduction_band_bottom_percent": {"Tl 6p": 56, "Sb 5p": 17, "S 3p": 9, "Er 5d": 4, "Tl 6s": 1, "the rest": 14}, "shares_of_the_highest_filled_state_percent": {"S 3p": 77, "Tl 6s": 20, "Sb 5p": 1, "the rest": 2}, "shares_of_the_lowest_empty_state_percent": {"Tl 6p": 57, "Sb 5p": 19, "S 3p": 6, "Er 5d": 3, "the rest": 15}}, "structure": {"cell": {"a": 6.874, "b": 11.912, "c": 7.76, "beta": 107.18}, "sites": [["Tl", "2a", 0, 0, 0], ["Tl", "4g", 0, 0.3331, 0], ["Er", "4h", 0, 0.1666, 0.5], ["Sb", "2d", 0, 0.5, 0.5], ["S", "4i", 0.2297, 0, 0.6997], ["S", "8j", 0.2349, 0.3315, 0.6991]], "relaxed_in": "r²SCAN+rVV10", "starting_structure": "a calculated one from the Alexandria database"}, "ground_state": {"method": "r²SCAN+rVV10", "program": "our DFT code", "energy_above_hull_meV_per_atom": 11, "magnetic_order_without_4f_moments": "none"}, "notes_on_the_results": {"notes": ["Part of Tl 6p lies far down, among the s bands, which pull its lower mark down to −12.8 eV, and can pull its centre too, which comes out at −5.14 eV, so neither is given as a value.", "Part of Er 5d lies far down, among the s bands, which pull its lower mark down to −12.6 eV, and can pull its centre too, which comes out at −4.20 eV, so neither is given as a value.", "Part of Sb 5p lies far down, among the s bands, which pull its lower mark down to −12.5 eV, and can pull its centre too, which comes out at −5.01 eV, so neither is given as a value.", "The remaining notes are on the crystal's structure and ground state.", "The ground state's band edges weren't searched for again with spin–orbit coupling, so its gap with that may be too wide."]}, "run_times": {"this_property": ["Our DFT code, r²SCAN+rVV10 single point with density of states (12 atoms, 100 k-points, 800-point k-mesh for the density of states): 55 s on 16 vCPUs (Intel Xeon)."]}}